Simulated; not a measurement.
{"formula": "Sr2PdPt2", "space_group": "Immm", "property": "electron–phonon coupling and superconductivity", "method": {"name": "Harmonic phonons and their coupling to the electrons by linear response in r²SCAN, without spin–orbit coupling, and then the isotropic Eliashberg equations, with an assumed μ* of 0.13, the conventional value (arXiv:cond-mat/9604124), which we take at the phonons' root mean square energy", "program": "dft", "known_error": "In our tests on 39 superconductors it gave 0.3 to 5.5 times the measured transition temperature, and typically 1.3 times, on 20 its λ was typically 1.5 times the value inferred from experiment, and a few metals that hardly superconduct, or don't, got transitions of up to 12 K."}, "notes": ["The mesh of phonons stands for a supercell 13 Å wide. The electrons' smearing of 0.4 eV, with which the phonons were calculated, can hide a weak charge-density wave. For the sums over the Fermi surface, the phonons and their coupling were interpolated onto a much denser mesh.", "The anisotropic transition temperature is from equations that let the gap vary over the Fermi surface, and follow the density of states away from the Fermi level.", "Spin–orbit coupling is left out, which may matter with Pt.", "A transition temperature of zero means that none was found down to 0.1 K."], "caution": "Some of these results are doubtful; see the notes after them.", "structure": {"cell": {"a": 4.636, "b": 5.494, "c": 9.086}, "sites": [["Sr", "4i", 0, 0, 0.3047], ["Pd", "2b", 0, 0.5, 0.5], ["Pt", "4g", 0, 0.2552, 0]], "relaxed_in": "r²SCAN", "starting_structure": "a calculated one from the Alexandria database"}, "values": {"electron_phonon_coupling_lambda": 0.33, "lambda_by_the_element_that_moves": {"Sr": 0.09, "Pd": 0.06, "Pt": 0.17}, "three_lowest_branches_share_of_lambda_percent": 34, "most_strongly_coupled_share_of_the_zone_that_gives_half_of_lambda_percent": 25, "superconducting_temperature_K": 0.0, "superconducting_temperature_at_other_mu_star_K": {"0.10": 0.11, "0.16": 0}, "superconducting_temperature_anisotropic_K": 0.1, "sommerfeld_coefficient_with_phonon_enhancement_mJ_per_K2_per_mol_of_formula_units": 6.3, "states_of_both_spins_at_fermi_level_per_eV_per_atom": 0.41, "plasma_energy_eV": 3.3, "root_mean_square_fermi_speed_1e6_m_per_s": 0.48, "coupling_weighted_logarithmic_mean_phonon_energy_meV": 11, "coupling_weighted_root_mean_square_phonon_energy_meV": 12, "lambda_times_mean_square_phonon_energy_meV2": 49, "phonon_energy_below_which_half_of_lambda_lies_meV": 11, "highest_phonon_energy_meV": 24}, "ground_state": {"method": "r²SCAN", "program": "dft", "energy_above_hull_meV_per_atom": 15, "magnetic_order": "none"}, "notes_on_the_results": {"notes": ["With an eighth of the points on the mesh for the Fermi surface, λ comes out within 1%. The density of states on the mesh for the Fermi surface is 8% above the converged one, so λ is probably about as much too high. The figure that is given for the states at the Fermi level is the converged one, and not the mesh's. There were 2 runs, in which the phonons' mesh, the k-points and the Fermi surface's mesh stood for supercells of the following widths. At 13, 39 and 104 Å, the Fermi surface wasn't well resolved, and λ was 0.32. The run at 13, 39 and 156 Å gave this result. The phonons' own mesh wasn't refined. At q = (0, 0.5, 0.5) and q = (0.5, 0, 0.5) in the reciprocal axes of the cell that is given, where a distortion would double the primitive cell, the phonons are merely interpolated, so an instability there could be missed.", "A run warned that the anisotropic equations gave gaps of both signs. An assumed μ* can then stand for too little repulsion, so their transition temperature may be too high."]}, "run_times": {"this_property": ["r²SCAN single point, 2 runs (5 atoms): 6 s (75 k-points) and 21 s (784 k-points) on 4 vCPUs (Intel Xeon).", "r²SCAN relaxation (5 atoms, 320 k-points, 2 steps): 15 s on 4 vCPUs (Intel Xeon).", "r²SCAN DFPT electron–phonon coupling with its ground state, Boltzmann resistivity and Eliashberg equations, 2 runs (5 atoms, 432 k-points, 16-point q-mesh): 46 min (8,192-point fine k- and q-mesh) and 56 min (27,648-point fine k- and q-mesh) on 60 vCPUs (Intel Xeon).", "Together these used 102 vCPU-hours."]}}